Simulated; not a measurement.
{"formula": "Zr2Zn2InAl", "space_group": "P-6m2", "property": "electric field gradients and quadrupole couplings", "method": {"name": "r²SCAN", "program": "dft", "known_error": "In our tests on 74 crystals, 83 quadrupole couplings of various elements lay typically 10% from the measured ones, and within 25% four times in five, though small ones can be far off."}, "notes": ["The gradients are for atoms at rest. Vzz is the tensor's principal value of largest size. A coupling is the size of eQVzz/h, for the isotope's tabulated quadrupole moment Q (Stone, IAEA, INDC(NDS)-0833, 2021). A site's number counts its element's sites in the structure's order.", "Spin–orbit coupling is left out, which can move the gradients at and beside In. In our tests it moved some heavy elements' by next to nothing, and Bi's in Bi₂Se₃ by over half."], "caution": "Some of these results are doubtful; see the notes after them.", "values": {"sites": {"Zr": {"Vzz_1e21_V_per_m2": -11.8, "asymmetry": 0.0, "isotope": "91Zr", "quadrupole_coupling_size_MHz": 50.1, "highest_NQR_line_MHz": 15.0}, "Zn1": {"Vzz_1e21_V_per_m2": 4.34, "asymmetry": 0.0, "isotope": "67Zn", "quadrupole_coupling_size_MHz": 12.8, "highest_NQR_line_MHz": 3.84}, "Zn2": {"Vzz_1e21_V_per_m2": 1.81, "asymmetry": 0.0, "isotope": "67Zn", "quadrupole_coupling_size_MHz": 5.33, "highest_NQR_line_MHz": 1.6}, "In": {"Vzz_1e21_V_per_m2": 8.81, "asymmetry": 0.0, "isotope": "115In", "quadrupole_coupling_size_MHz": 164, "highest_NQR_line_MHz": 27.4}, "Al": {"Vzz_1e21_V_per_m2": 1.86, "asymmetry": 0.0, "Vzz_axis": "along c", "isotope": "27Al", "quadrupole_coupling_size_MHz": 6.6, "highest_NQR_line_MHz": 1.98}}}, "structure": {"cell": {"a": 4.441, "c": 6.487}, "sites": [["Zr", "2g", 0, 0, 0.2407], ["Zn", "1c", "1/3", "2/3", 0], ["Zn", "1f", "2/3", "1/3", 0.5], ["In", "1d", "1/3", "2/3", 0.5], ["Al", "1e", "2/3", "1/3", 0]], "relaxed_in": "r²SCAN", "starting_structure": "a calculated one from the Open Quantum Materials Database"}, "ground_state": {"method": "r²SCAN", "program": "dft", "energy_above_hull_meV_per_atom": 34, "magnetic_order": "none"}, "notes_on_the_results": {"notes": ["By Löwdin's projections, Al's p orbital along the axis of Vzz holds 0.92 electrons, and the two across it 0.99 each on average. These counts move charge from anions to cations, so they compare only between sites with like neighbours, and to about 0.03 electron. In our tests an imbalance of under 0.2 electron followed the gradient poorly.", "At Zr, Zn1, Zn2 and In, a coarser mesh of k-points may change the gradient by up to a quarter, or by 0.04 × 10²¹ V/m² where it is small."]}, "run_times": {"this_property": ["r²SCAN single point with electric field gradients (6 atoms, 4,693 k-points): 15 s on 16 vCPUs (AMD EPYC).", "r²SCAN single point with electric field gradients (6 atoms, 1,960 k-points): 25 s on 4 vCPUs (AMD EPYC).", "r²SCAN single point (6 atoms, 968 k-points): 20 s on 4 vCPUs (AMD EPYC).", "Together these used 7.0 vCPU-minutes."]}}